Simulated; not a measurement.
{"formula": "Cs4RbCl5", "space_group": "Immm", "property": "refractive index and optical absorption", "method": {"name": "r²SCAN+rVV10 by independent particles, moved to HSE06's gap, without excitons, local fields, phonons or spin–orbit coupling", "program": "dft", "known_error": "In our tests on 54 crystals with direct gaps over 1.2 eV, it missed the refractive index measured below the gap by 3% on average, while Abbe numbers were about a quarter too high, and absorption near the edge was often only half the measured."}, "notes": ["The onsets rest on HSE06's gap, which is too narrow in such halides, and leave out excitons, which lower a real edge and so take back part of that error. In our tests on five, that gap lay from 1.5 eV under the measured edge of absorption to 0.3 above it.", "The remaining notes are on the crystal's structure and ground state.", "The gap of a halide in r²SCAN+rVV10 is typically 25 to 35% too narrow, by our tests."], "caution": "Some of these results are doubtful; see the notes after them.", "values": {"refractive_index_at_long_wavelengths": 1.57, "electronic_permittivity": 2.47, "refractive_index_at_589_nm": 1.59, "birefringence_at_long_wavelengths": 0.001, "birefringence_at_589_nm": 0.001, "abbe_number": 49, "onset_of_direct_absorption_at_1_per_μm_eV": 6.3, "onset_above_band_gap_eV": 0.06, "onset_of_direct_absorption_at_10_per_μm_eV": 6.77, "direct_absorption_at_589_nm_per_μm": 0, "efficiency_of_an_ideal_solar_cell_0.5_μm_thick_by_direct_absorption_percent": 0.0}, "structure": {"cell": {"a": 4.826, "b": 6.858, "c": 24.282}, "sites": [["Cs", "4i", 0, 0, 0.1962], ["Cs", "4i", 0, 0, 0.4002], ["Rb", "2a", 0, 0, 0], ["Cl", "2d", 0.5, 0, 0.5], ["Cl", "4j", 0.5, 0, 0.0928], ["Cl", "4j", 0.5, 0, 0.2977]], "relaxed_in": "r²SCAN+rVV10", "starting_structure": "a calculated one from the Alexandria database"}, "ground_state": {"method": "r²SCAN+rVV10", "program": "dft", "energy_above_hull_meV_per_atom": 36, "magnetic_order": "none"}, "notes_on_the_results": {"notes": ["Every transition is moved up by 0.82 eV, which makes the least direct gap 6.25 eV, as in HSE06. That is also its band gap, to within 0.02 eV.", "The transition across r²SCAN+rVV10's least direct gap, at Γ, is allowed: its Kane energy 2|p|²/m is 5.45 eV, as a mean over polarisations (4.7 along a, 5.8 along b and 5.8 along c). That is summed over the 5 transitions within about 0.03 eV of the lowest.", "The polarisations' onsets lie close together: their spread, from where one reaches 1 per μm to where all do, is 0.01 eV.", "Up to 13 eV, the mean ε₂, smoothed by 0.1 eV, has peaks of 2.4 at 8.7 eV, 3.2 at 10.1 eV and 3.0 at 11.2 eV.", "Spin–orbit coupling, which is left out, narrows the band gap by 0.06 eV, and may move the onsets by as much."]}, "run_times": {"this_property": ["HSE06 single point with band energies (10 atoms, 15 k-points, bands at 8 k-points): 14 s on 16 vCPUs (AMD EPYC).", "r²SCAN+rVV10 single point with independent-particle optics (10 atoms, 40 k-points, 20-point k-mesh for the optics, 108 bands, k·p interpolation between the k-points): 90 s on 4 vCPUs (Intel Xeon).", "r²SCAN+rVV10 single point with independent-particle optics (10 atoms, 40 k-points, 1 k-point for the optics, 36 empty bands): 47 s on 4 vCPUs (Intel Xeon).", "Together these used 13 vCPU-minutes."]}}